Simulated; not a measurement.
{"defect": "interstitial H", "place": "4.3 Å into the amorphous SiO₂ from interface 1, 4H-SiC(11-20) under SiO₂", "stack": "SiO₂ on 4H-SiC(11-20)", "series": ["interstitial H in a stack of SiO₂ on 4H-SiC(11-20), by its depth at interface 1, 4H-SiC(11-20) under SiO₂"], "model": "The clean cell has 247 atoms and is 10.7 × 10.1 Å in the plane. It repeats 15 Å of 4H-SiC and 11 Å of amorphous SiO₂, with no vacuum. In the plane the 4H-SiC has r²SCAN's lattice constant (a = 3.078 Å). The film is one small, fully bonded network of about 2.2 g/cm³, which stands in for the glass. Interface 1 has seven Si–O, four C–Si and three C–O bonds to the film. Interface 2 has seven Si–O, five C–Si and two C–O bonds to the film. The cell is one of 48 networks that were annealed by switching bonds under a model of springs, with four H atoms on chosen sorts of site. The learned potential PET-MAD relaxed the lowest, and r²SCAN chose among eight for a low energy, a clean gap, a small field in the channel and a usual density. The cell was aged until 47 anneals and pushes with PET-MAD proposed nothing that r²SCAN put 0.01 eV lower. r²SCAN then relaxed its atoms and its period. A real interface has many local structures, and this is only one.", "method": "Plane-wave PAW DFT in our DFT code, with waves that fade out about a cutoff of 510 eV and end at 561, the one k-point (¼, ¼, ¼) and 0.01 eV of Gaussian smearing. The meta-GGA r²SCAN and the screened hybrid HSE06 each relaxed all the atoms, at a fixed lattice. The learned potential PET-MAD, which knows no charge, relaxed 74 starts near this site and proposed 30 forms. Rough neutral single points, and then the relaxed states' orbitals, suggested which charges could be stable with the Fermi level between about -1.6 and 4.7 eV on HSE06's scale below. No charge past ±4 was tried, nor past ±2 in a cell that differs from the clean one only by an O atom or an added H. r²SCAN relaxed the likeliest forms, and some that were built by rule, with the charge +1, 0 or −1. In each charge that it held, it also relaxed any new form among the lowest two that another learned potential found from those forms and 32 or more distortions. That search had two rounds, whose starts and forms are counted together, repeats included. The second had more and other distortions, and handed up to twice as many forms to r²SCAN. In the end each charge's Gaussian was moved across the layers from the defect's centre, by its fitted dipole over that charge and by 4 Å at most. The dipole was fitted again there, and that correction is the one used unless it gave a lower energy. The forms were then ranked again. HSE06 relaxed the lowest of them and further starts, with the charge +1, 0 or −1. Each charge's lowest state was then solved again, in every functional, with a free spin and a search for lower electronic states. A charge counts only if it stays at the defect. Its periodic images are removed by this study's own solution of Komsa and Pasquarello's model, with a Gaussian charge and a fitted dipole between layers of calculated permittivity, lined up at the far atoms. As a check, HSE06 relaxed each state again in a cell of twice the area, without that search. A layer's band edges are calculated apart, in the same functional on a k-mesh, and lined up by the potential at its inner atoms. They are the bulk material's, and lack a thin layer's confinement, though a monolayer's are those of the lone sheet. A crystal's have r²SCAN's shift from spin–orbit coupling, which nothing else has, and a glass's lie in the tails of its bands. No energy has vibrations or temperature.", "known_errors": "Against 10 measured levels of dangling bonds at Si and SiC under SiO₂, HSE06 was 0.58 eV off on average (28% of the gap). That failed our check, as it did no better between like cases than predicting no change. On Si its +1/0 levels were on average 0.31 eV too low (28%), and its 0/−1 levels 0.13 eV too high (12%). On SiC those of a C adatom over a second-layer C, which may not be the measured centre, were 2.01 eV too high (62%). On the hollow site, which was tried afterwards, its +1/0 level was 0.43 eV too low (13%), and its 0/−1 level 0.92 eV too high (28%). Against 46 measured levels of main-group defects in bulk crystals, placed in the middle of such stacks' channels, HSE06 gave a value for 43, and was 0.13 eV off on average (7% of the gap). That missed our marks, but beat predicting no change between like cases. Against 24 measured levels of transition metals placed likewise, HSE06 was 0.18 eV off on average (13% of the gap). That passed our check. Against 9 measured levels in insulators, which are less surely assigned, HSE06 gave a value for 7, and was 0.54 eV off on average (8% of the insulator's calculated gap), mostly too low. That missed our marks, but beat predicting no change between like cases. Against 36 measured valence offsets at insulators, HSE06 was 0.73 eV off on average (36% of their size), mostly too low. That missed our marks, but beat predicting no change between like cases. HSE06's isotropic hyperfine couplings were a median of 22% from 9 measured ones. That missed our marks, but beat predicting no change between like cases. A 4×4 k-mesh moved r²SCAN's formation energies of seven defects by up to 0.03 eV (about 1%) in a stack on Si that is 12 Å wide, and a Si vacancy's by 0.18 eV (about 5%) in one of 11 Å. The search for forms had one round unless the method says two, and it can miss a lower one, above all in a glass. After one round, a harder search put some charge over 0.1 eV lower in r²SCAN in 18 of 70 random defects, by 0.55 eV on average (19% of those formation energies) and up to 1.3. After two, a third round did so in 8 of 50 others, by 0.47 eV on average (23% of those formation energies) and up to 1.0. A state with fewer than two unpaired electrons had our DFT code's light search for lower electronic states, and its standard one lowered none of 180 such states. In 139 defects, VASP's r²SCAN levels on the same structures differed by 0.02 eV on average (0.8% of the first layer's HSE06 gap).", "notes": ["In HSE06's charge 0 the defect's rebonding has left Si166 short of a bond, about 6 Å away and 1.2 Å into the amorphous SiO₂ from interface 2, 4H-SiC(11-20) under SiO₂. In charge 0 an unpaired electron is centred there. A carrier on such an atom counts as staying at the defect, but the place given doesn't follow it there.", "In HSE06's charge 0 the H is no atom or hydride, but still a proton on an anion, and each electron beyond charge +1 lies on the stack's own atoms beside it.", "The defect may have further levels in its own layer's wider gap, since a charge whose orbital lies in the bands of 4H-SiC can't be kept on it here."], "conventions": "Edges, levels and orbitals count from each functional's own valence edge of 4H-SiC, where that layer comes nearest to the defect. A formation energy has the Fermi level there, and exchanges atoms with H₂ molecules. Atoms keep their numbers in the clean stack. The near atoms' places count from the defect's centre, with z across the layers. Each is at its periodic image nearest that, so a bond may cross the cell's edge. An IAO charge is an atom's charge in our DFT code's intrinsic atomic orbitals. A distortion includes any shift of whole layers against each other, which so small a cell can exaggerate.", "band_edges_eV": {"HSE06": {"4H-SiC": {"valence": 0.0, "conduction": 3.13}, "amorphous SiO₂": {"valence": -2.31, "conduction": 5.16}}, "HISS": {"4H-SiC": {"valence": 0.0, "conduction": 3.67}, "amorphous SiO₂": {"valence": -2.64, "conduction": 5.9}}, "TASK": {"4H-SiC": {"valence": 0.0, "conduction": 2.96}, "amorphous SiO₂": {"valence": -2.13, "conduction": 6.36}}, "r²SCAN": {"4H-SiC": {"valence": 0.0, "conduction": 2.6}, "amorphous SiO₂": {"valence": -1.9, "conduction": 4.46}}, "G₀W₀ from HSE06, in the bulk crystal, on HSE06's scale, with no like correction to the defect's levels": {"known_error": "G₀W₀'s edges aren't shown to be better than the hybrids'. It has no vertex terms or vibrations, its gap of Si is 1.41 eV, or 26% over the 1.12 measured at room temperature, and a start from r²SCAN made seven crystals' gaps 6 to 15% narrower.", "4H-SiC": {"valence": -0.68, "conduction": 3.01}}}, "lowest held charges as the Fermi level rises through the gap of 4H-SiC": {"HSE06": ["+1", "−1"], "HISS": ["+1", "−1"], "TASK": ["+1", "−1"], "r²SCAN": ["+1", "−1"]}, "charge_transition_levels": [{"charges": "+1/0", "eV": {"HSE06": 2.48, "HISS": 2.8, "TASK": 2.23, "r²SCAN": 1.96}, "against 4H-SiC": {"in the gap": ["HSE06", "HISS", "TASK", "r²SCAN"]}, "in_HSE06": {"both_charges_can_be_the_lowest": false, "mass_weighted_distortion_angstrom_root_u": 5.3, "note": "The two charges differ in their bonds, so the distortion and any relaxation energy include that rebonding, which may have a barrier.", "note_on_the_distortion": "Its largest move is Si166's, about 6 Å from the defect, and may be a rearrangement of the stack's own. The atoms within 5 Å of the defect give 2.0 Å√u.", "from the edges of 4H-SiC, eV": {"over_valence": 2.48, "under_conduction": 0.65}, "from the edges of amorphous SiO₂, eV": {"over_valence": 4.79, "under_conduction": 2.68}, "eV in a cell of twice the area": 2.41}}, {"charges": "+1/−1", "eV": {"HSE06": 2.31, "HISS": 2.67, "TASK": 1.92, "r²SCAN": 1.78}, "against 4H-SiC": {"in the gap": ["HSE06", "HISS", "TASK", "r²SCAN"]}, "in_HSE06": {"both_charges_can_be_the_lowest": true, "mass_weighted_distortion_angstrom_root_u": 12.3, "note": "The two charges differ in their bonds, so the distortion and any relaxation energy include that rebonding, which may have a barrier.", "from the edges of 4H-SiC, eV": {"over_valence": 2.31, "under_conduction": 0.83}, "from the edges of amorphous SiO₂, eV": {"over_valence": 4.62, "under_conduction": 2.85}, "eV in a cell of twice the area": 2.31}}, {"charges": "0/−1", "eV": {"HSE06": 2.13, "HISS": 2.54, "TASK": 1.61, "r²SCAN": 1.59}, "against 4H-SiC": {"in the gap": ["HSE06", "HISS", "TASK", "r²SCAN"]}, "in_HSE06": {"both_charges_can_be_the_lowest": false, "mass_weighted_distortion_angstrom_root_u": 11.1, "note": "The two charges differ in their bonds, so the distortion and any relaxation energy include that rebonding, which may have a barrier.", "from the edges of 4H-SiC, eV": {"over_valence": 2.13, "under_conduction": 1.0}, "from the edges of amorphous SiO₂, eV": {"over_valence": 4.45, "under_conduction": 3.02}, "eV in a cell of twice the area": 2.2}}], "U = E(q+1) + E(q−1) − 2E(q), in eV, by q": {"0": {"HSE06": -0.35, "HISS": -0.26, "TASK": -0.62, "r²SCAN": -0.37}}, "charge_states": [{"charge": "+1", "formation_energy_eV": {"HSE06": -0.68, "HISS": -1.07, "r²SCAN": -0.11}, "in_HSE06": {"net_spin_moment_mu_B": 0, "atoms": [{"atom": "H248", "bonds_angstrom": {"O245": 0.966}, "iao_charge": 0.39}, {"atom": "Si166", "bonds_angstrom": {"O208": 1.607, "O193": 1.659, "C16": 1.856, "O247": 1.887}, "bond_angles_degrees": [81.0, 99.2, 100.7, 104.9, 126.7, 147.4], "iao_charge": 1.61, "iao_charge_in_the_clean_stack": 1.65}, {"atom": "O200", "bonds_angstrom": {"Si180": 1.61, "Si190": 1.638}, "bond_angles_degrees": [124.9], "iao_charge": -0.91, "iao_charge_in_the_clean_stack": -0.9}, {"atom": "Si190", "bonds_angstrom": {"O232": 1.584, "O246": 1.608, "O225": 1.609, "O200": 1.638}, "bond_angles_degrees": [102.2, 107.8, 109.4, 110.4, 112.4, 114.3], "iao_charge": 1.85, "iao_charge_in_the_clean_stack": 1.84}, {"atom": "O245", "bonds_angstrom": {"H248": 0.966, "Si187": 1.6}, "bond_angles_degrees": [117.0], "iao_charge": -0.86, "iao_charge_in_the_clean_stack": -0.93}], "new_bonds_angstrom": {"Si166–O247": 1.89, "Si190–O200": 1.64, "O245–H248": 0.97}, "broken_bonds_angstrom": {"Si166–O200": 3.34, "Si190–O245": 3.09}, "largest_move_of_a_host_atom_angstrom": {"within 5 Å": 1.18, "beyond": 0.9}, "included_correction_for_periodic_images_eV": 0.09, "near_atoms_angstrom": {"H248": [0.06, 0.01, -0.02], "O245": [0.49, 0.83, 0.24], "O201": [-0.77, -1.54, -0.02], "Si187": [0.28, 2.1, -0.7], "O246": [0.77, -1.14, 2.12], "Si183": [-0.09, -2.22, 1.3], "O236": [0.03, 1.62, -2.22], "Si170": [-2.34, -1.66, -0.45], "O225": [-1.29, 0.42, 2.81], "O219": [-1.06, 2.93, -0.29], "Si190": [0.19, -0.08, 3.18], "O194": [-3.18, -0.59, 0.39], "O238": [1.64, 2.98, -0.51], "O218": [-2.55, -1.39, -2.02], "O203": [0.8, -3.46, 0.81], "O216": [2.55, -1.53, -2.29], "O232": [1.24, 1.09, 3.39], "O200": [0.13, -0.75, 4.68], "O193": [3.01, -2.08, 4.53], "Si180": [0.67, -0.05, 6.03], "O208": [1.38, -3.99, 4.67], "Si166": [2.31, -3.1, 5.63], "O247": [4.12, -3.41, 6.05], "C16": [1.58, -3.3, 7.33]}}, "change of HSE06's formation energy in a cell of twice the area, eV": 0.04, "higher_forms_without_the_electronic_search": {"HSE06": [{"eV_higher": 0.22, "net_spin_moment_mu_B": 0, "new_bonds_angstrom": {"Si190–O200": 1.76, "O245–H248": 0.97}, "broken_bonds_angstrom": {"Si190–O245": 3.18}}], "r²SCAN": [{"eV_higher": 0.1, "net_spin_moment_mu_B": 0, "new_bonds_angstrom": {"O201–H248": 0.99}}, {"eV_higher": 0.13, "net_spin_moment_mu_B": 0, "new_bonds_angstrom": {"Si190–O200": 1.76, "O245–H248": 0.97}, "broken_bonds_angstrom": {"Si190–O245": 3.13}}, {"eV_higher": 0.19, "net_spin_moment_mu_B": 0, "new_bonds_angstrom": {"O245–H248": 1.03}}, {"eV_higher": 0.25, "net_spin_moment_mu_B": 0, "new_bonds_angstrom": {"O237–H248": 0.98}}]}}, {"charge": "0", "formation_energy_eV": {"HSE06": 1.8, "HISS": 1.73, "r²SCAN": 1.85}, "in_HSE06": {"net_spin_moment_mu_B": 1, "atoms": [{"atom": "H248", "bonds_angstrom": {"O245": 0.966}, "iao_charge": 0.39}, {"atom": "Si166", "bonds_angstrom": {"O208": 1.626, "O193": 1.646, "C16": 1.927}, "bond_angles_degrees": [104.5, 107.7, 129.8], "iao_charge": 1.24, "iao_charge_in_the_clean_stack": 1.65}, {"atom": "O200", "bonds_angstrom": {"Si180": 1.615, "Si190": 1.622}, "bond_angles_degrees": [129.3], "iao_charge": -0.9, "iao_charge_in_the_clean_stack": -0.9}, {"atom": "Si190", "bonds_angstrom": {"O232": 1.58, "O225": 1.61, "O246": 1.612, "O200": 1.622}, "bond_angles_degrees": [102.6, 106.9, 107.9, 110.9, 111.5, 116.7], "iao_charge": 1.84, "iao_charge_in_the_clean_stack": 1.84}, {"atom": "O245", "bonds_angstrom": {"H248": 0.966, "Si187": 1.6}, "bond_angles_degrees": [117.5], "iao_charge": -0.86, "iao_charge_in_the_clean_stack": -0.93}], "new_bonds_angstrom": {"Si190–O200": 1.62, "O245–H248": 0.97}, "broken_bonds_angstrom": {"Si166–O200": 2.91, "Si190–O245": 3.03}, "largest_move_of_a_host_atom_angstrom": {"within 5 Å": 1.11, "beyond": 0.24}, "hirshfeld_spins": {"Si166": 0.45, "C16": 0.08}, "hyperfine_couplings_MHz": [{"atom": "Si166", "isotope": "Si-29", "isotropic": -891.6, "principal_values": [-1005.8, -835.4, -833.6]}, {"atom": "C16", "isotope": "C-13", "isotropic": 96.9, "principal_values": [88.7, 89.3, 112.5]}, {"atom": "O200", "isotope": "O-17", "isotropic": -57.3, "principal_values": [-74.4, -48.8, -48.6]}, {"atom": "O208", "isotope": "O-17", "isotropic": -42.0, "principal_values": [-57.8, -34.5, -33.8]}], "localised_orbitals": [{"eV": 1.39, "spin": "up", "filling": 1.0, "share_on_the_near_atoms": 0.61, "largest_shares": {"Si166": 0.41, "C16": 0.1, "O200": 0.08}}], "included_correction_for_periodic_images_eV": 0.0, "near_atoms_angstrom": {"H248": [0.0, 0.0, 0.0], "O245": [0.48, 0.81, 0.24], "O201": [-0.85, -1.54, 0.02], "Si187": [0.24, 2.1, -0.68], "O246": [0.69, -1.15, 2.14], "Si183": [-0.13, -2.25, 1.31], "O236": [0.01, 1.63, -2.21], "Si170": [-2.41, -1.63, -0.44], "O225": [-1.33, 0.49, 2.68], "O219": [-1.11, 2.9, -0.27], "Si190": [0.13, -0.02, 3.13], "O194": [-3.24, -0.53, 0.37], "O238": [1.58, 2.99, -0.48], "O218": [-2.55, -1.38, -2.02], "O203": [0.78, -3.43, 0.74], "O232": [1.25, 1.09, 3.3], "O216": [2.56, -1.51, -2.29], "O200": [-0.02, -0.59, 4.64], "O193": [3.01, -2.22, 4.65], "Si180": [0.66, -0.07, 6.01], "O208": [1.12, -3.98, 4.56], "Si166": [1.71, -2.78, 5.48], "C16": [1.57, -3.34, 7.32]}}, "change of HSE06's formation energy in a cell of twice the area, eV": -0.02, "higher_forms_without_the_electronic_search": {"r²SCAN": [{"eV_higher": 0.43, "net_spin_moment_mu_B": 1}]}}, {"charge": "−1", "formation_energy_eV": {"HSE06": 3.93, "HISS": 4.27, "r²SCAN": 3.44}, "in_HSE06": {"net_spin_moment_mu_B": 0, "atoms": [{"atom": "H248", "bonds_angstrom": {"Si187": 1.469}, "iao_charge": -0.22}], "new_bonds_angstrom": {"Si187–H248": 1.47}, "largest_move_of_a_host_atom_angstrom": {"within 5 Å": 0.78, "beyond": 0.48}, "localised_orbitals": [{"eV": -0.06, "spin": "both", "filling": 1.0, "share_on_the_near_atoms": 0.82, "largest_shares": {"H248": 0.36, "O245": 0.18, "O236": 0.16}}], "included_correction_for_periodic_images_eV": 0.15, "near_atoms_angstrom": {"H248": [0.29, 0.22, -0.55], "Si187": [0.18, 1.68, -0.51], "O201": [-0.97, -1.82, -0.1], "O245": [0.17, 1.63, 1.26], "O246": [0.69, -0.94, 1.77], "Si190": [0.15, 0.48, 2.33], "Si183": [-0.11, -2.21, 1.2], "O236": [0.1, 1.65, -2.26], "O219": [-1.28, 2.52, -0.47], "O238": [1.6, 2.56, -0.5], "Si170": [-2.51, -1.73, -0.52], "O225": [-1.36, 0.32, 2.93], "O194": [-3.23, -0.61, 0.37], "O203": [0.81, -3.42, 0.71], "O218": [-2.66, -1.37, -2.08], "O216": [2.58, -1.52, -2.29], "O232": [1.16, 0.92, 3.54]}}, "change of HSE06's formation energy in a cell of twice the area, eV": 0.04, "higher_forms_without_the_electronic_search": {"HSE06": [{"eV_higher": 0.17, "net_spin_moment_mu_B": 0, "new_bonds_angstrom": {"Si180–O232": 1.74, "Si190–H248": 1.44}, "broken_bonds_angstrom": {"Si190–O232": 2.72}}], "r²SCAN": [{"eV_higher": 0.13, "net_spin_moment_mu_B": 0, "new_bonds_angstrom": {"Si180–O232": 1.74, "Si190–H248": 1.44}, "broken_bonds_angstrom": {"Si190–O232": 2.68}}, {"eV_higher": 0.19, "net_spin_moment_mu_B": 0, "new_bonds_angstrom": {"Si180–O232": 1.84, "Si187–H248": 1.45, "Si188–O245": 1.78}, "broken_bonds_angstrom": {"Si187–O245": 2.72}}, {"eV_higher": 0.29, "net_spin_moment_mu_B": 0, "new_bonds_angstrom": {"Si187–H248": 1.49}}, {"eV_higher": 0.47, "net_spin_moment_mu_B": 0, "new_bonds_angstrom": {"Si172–H248": 1.52}}, {"eV_higher": 0.74, "net_spin_moment_mu_B": 0, "new_bonds_angstrom": {"Si190–O200": 1.6, "O245–H248": 0.97}, "broken_bonds_angstrom": {"Si166–O200": 3.05, "Si190–O245": 3.03}}, {"eV_higher": 1.0, "net_spin_moment_mu_B": 0, "new_bonds_angstrom": {"Si190–H248": 1.5}}, {"eV_higher": 1.25, "net_spin_moment_mu_B": 0, "new_bonds_angstrom": {"Si183–H248": 1.69, "Si190–H248": 1.58}}]}}], "agreement_of_the_functionals": {"formation_energies_of_one_sign": "3 of 3"}, "run_times": ["r²SCAN relaxation in our DFT code, 28 runs (247 to 248 atoms): 31 to 443 s each on 16 vCPUs (AMD EPYC, Intel Xeon, Intel Xeon 6975P-C).", "search of the defect's forms with the learned potential PET-MAD, 2 runs (248 atoms): 363 to 593 s each on 16 vCPUs (AMD EPYC, Intel Xeon).", "r²SCAN single point with a search for lower states in our DFT code, 6 runs (247 to 248 atoms): 78 to 734 s each on 16 vCPUs (AMD EPYC, Intel Xeon).", "r²SCAN rough single points on the proposed forms in our DFT code, 8 runs (248 atoms): 66 to 224 s each on 16 vCPUs (AMD EPYC, Intel Xeon, Intel Xeon 6975P-C).", "relaxations with a learned potential, and not DFT, 6 runs (248 atoms): 5 to 23 s each on one shared H100.", "HSE06 relaxation in our DFT code, 6 runs (247 to 248 atoms): 183 to 1,031 s each on 16 vCPUs (AMD EPYC, AMD EPYC 9755, Intel Xeon).", "HSE06 single point with a search for lower states in our DFT code (247 atoms): 29 s on one H200.", "HSE06 single point with a search for lower states in our DFT code, 4 runs (248 atoms): 886 to 1,540 s each on 16 vCPUs (AMD EPYC, AMD EPYC 9755, Intel Xeon 6975P-C).", "HISS single point with a search for lower states in our DFT code, 3 runs (248 atoms): 899 to 2,024 s each on 16 vCPUs (AMD EPYC, Intel Xeon).", "HISS single point with a search for lower states in our DFT code (247 atoms): 47 s on one H200.", "TASK single point with a search for lower states in our DFT code, 4 runs (247 to 248 atoms): 69 to 130 s each on 16 vCPUs (AMD EPYC).", "HSE06 relaxation in our DFT code, 3 runs (494 to 495 atoms): 698 to 1,931 s each on 32 vCPUs (AMD EPYC, Intel Xeon).", "HSE06 relaxation in our DFT code (495 atoms): 61 s on one H100."]}